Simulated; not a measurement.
{"series": "SiHF* → SiF* + H*, on the clean faces of conductors", "what_changes": "the face", "about": "These values are gathered from the members' own records, and the series may have further members that aren't given here. A pair of members is compared in the methods that have both. The methods disagree on it if two put it in opposite orders, each by more than any stated margin, and it's otherwise too close to tell if one is within that margin. Signs are counted likewise. A percentage is null where the mean size is within the margin. Agreement between methods doesn't show that they're right.", "quantities": [{"quantity": "the reaction's energy, in eV", "methods_and_checks": ["Plane-wave PAW DFT. rev-vdW-DF2 made the structures and vibrations, from starts that learned potentials proposed, and r²SCAN+rVV10, optB88-vdW and RPBE are single points on those structures. optB88-vdW is close kin to rev-vdW-DF2, so their agreement shows little, and RPBE has no dispersion, so it binds large fragments too weakly. A star marks what is adsorbed. Each fragment is alone in its cell on a clean face, where a film that grows is crowded and rough. Energies are electronic, with no zero-point energy unless they say so. Against 9 binding energies of H, O and small molecules on Ru, Rh and Ir, derived from measurements, the mean absolute error was 0.33 eV (29% of the mean size) in rev-vdW-DF2, 0.49 (43%) in r²SCAN+rVV10, 0.33 (29%) in optB88-vdW and 0.29 (25%) in RPBE. In rev-vdW-DF2, all of them were too strong. RPBE's error is mostly that of NH₃ and two alkanes, which it binds too weakly or not at all. In rev-vdW-DF2, 7 differences between them of over 0.2 eV (0.61 on average) were 25% off, and 100% had the right sign. So rev-vdW-DF2 missed our pass mark (0.2 eV and 25%, with differences under 50% off and 85% right in sign). Trends between faces are barely tested. No measured case had a halogen, a precursor or a large ligand, or was on Mo or a compound."], "members": [{"member": "C49-TiSi₂(021)", "rev-vdW-DF2": -0.49, "r²SCAN+rVV10": -0.52, "optB88-vdW": -0.37, "RPBE": -0.4}, {"member": "C54-TiSi₂(111)", "rev-vdW-DF2": 0.11, "r²SCAN+rVV10": 0.19, "optB88-vdW": 0.21, "RPBE": 0.27}, {"member": "C54-TiSi₂(131)", "rev-vdW-DF2": 0.15, "r²SCAN+rVV10": 0.21, "optB88-vdW": 0.16, "RPBE": 0.18}, {"member": "CoSi(100)", "rev-vdW-DF2": 0.19, "r²SCAN+rVV10": 0.29, "optB88-vdW": 0.19, "RPBE": 0.18}, {"member": "CoSi₂(110)", "rev-vdW-DF2": -0.45, "r²SCAN+rVV10": -0.68, "optB88-vdW": -0.28, "RPBE": -0.5}, {"member": "CoSi₂(111)", "rev-vdW-DF2": -0.12, "r²SCAN+rVV10": -0.38, "optB88-vdW": 0.04, "RPBE": -0.28}, {"member": "CsCl-type RuSi(110)", "rev-vdW-DF2": 0.0, "r²SCAN+rVV10": -0.03, "optB88-vdW": 0.1, "RPBE": 0.06}, {"member": "HfSi(210)", "rev-vdW-DF2": 0.29, "r²SCAN+rVV10": 0.42, "optB88-vdW": 0.31, "RPBE": 0.4}, {"member": "Ir(100)", "rev-vdW-DF2": -1.63, "r²SCAN+rVV10": -1.87, "optB88-vdW": -1.49, "RPBE": -1.58}, {"member": "Ir(111)", "rev-vdW-DF2": -0.87, "r²SCAN+rVV10": -1.02, "optB88-vdW": -0.76, "RPBE": -0.78}, {"member": "Ir(211)", "rev-vdW-DF2": -1.62, "r²SCAN+rVV10": -1.93, "optB88-vdW": -1.44, "RPBE": -1.49}, {"member": "IrSi(011)", "rev-vdW-DF2": 0.08, "r²SCAN+rVV10": 0.07, "optB88-vdW": 0.17, "RPBE": -0.01}, {"member": "MnP-type RhSi(011)", "rev-vdW-DF2": 0.08, "r²SCAN+rVV10": 0.09, "optB88-vdW": 0.08, "RPBE": -0.1}, {"member": "Mo(110)", "rev-vdW-DF2": -0.44, "r²SCAN+rVV10": -0.48, "optB88-vdW": -0.44, "RPBE": -0.43}, {"member": "Mo(111)", "rev-vdW-DF2": -0.28, "r²SCAN+rVV10": -0.28, "optB88-vdW": -0.29, "RPBE": -0.41}, {"member": "Mo(321)", "rev-vdW-DF2": -0.48, "r²SCAN+rVV10": -0.51, "optB88-vdW": -0.49, "RPBE": -0.51}, {"member": "Mo₃Si(110)", "rev-vdW-DF2": 0.25, "r²SCAN+rVV10": 0.26, "optB88-vdW": 0.3, "RPBE": 0.31}, {"member": "Mo₅Si₃(110)", "rev-vdW-DF2": -0.2, "r²SCAN+rVV10": -0.24, "optB88-vdW": -0.14, "RPBE": -0.17}, {"member": "NbSi₂(10-12)", "note": "SiHF* moves an atom of the slab by 1.15 Å, so it doesn't simply lie on the face as that was cut.", "rev-vdW-DF2": -0.37, "r²SCAN+rVV10": -0.45, "optB88-vdW": -0.26, "RPBE": -0.45}, {"member": "NiSi(010)", "rev-vdW-DF2": -0.3, "r²SCAN+rVV10": -0.27, "optB88-vdW": -0.3, "RPBE": -0.31}, {"member": "NiSi(111)", "rev-vdW-DF2": -0.76, "r²SCAN+rVV10": -0.99, "optB88-vdW": -0.66, "RPBE": -0.73}, {"member": "NiSi₂(111)", "rev-vdW-DF2": 0.08, "r²SCAN+rVV10": 0.02, "optB88-vdW": 0.1, "RPBE": 0.1}, {"member": "Pt(111)", "rev-vdW-DF2": -0.89, "r²SCAN+rVV10": -1.06, "optB88-vdW": -0.75, "RPBE": -0.77}, {"member": "PtSi(011)", "rev-vdW-DF2": -0.43, "r²SCAN+rVV10": -0.54, "optB88-vdW": -0.38, "RPBE": -0.41}, {"member": "Rh(111)", "rev-vdW-DF2": -0.93, "r²SCAN+rVV10": -1.04, "optB88-vdW": -0.82, "RPBE": -0.83}, {"member": "Rh(211)", "rev-vdW-DF2": -1.19, "r²SCAN+rVV10": -1.21, "optB88-vdW": -1.21, "RPBE": -1.23}, {"member": "Ru(0001)", "note": "SiHF* is 0.67 eV higher in rev-vdW-DF2 in the lowest pose found with no bond past the usual limit.", "rev-vdW-DF2": -0.35, "r²SCAN+rVV10": -0.34, "optB88-vdW": -0.33, "RPBE": -0.31}, {"member": "TaSi₂(10-12)", "note": "SiHF* moves an atom of the slab by 1.16 Å, so it doesn't simply lie on the face as that was cut.", "rev-vdW-DF2": -0.17, "r²SCAN+rVV10": -0.26, "optB88-vdW": -0.07, "RPBE": -0.2}, {"member": "Ti₅Si₃(0001)", "note": "SiHF* has no spin in r²SCAN+rVV10, which would make the slab a stronger magnet. Its energy includes rev-vdW-DF2's change with spin less the clean slab's, of -0.01 eV. SiHF* had the program's warning on its electronic state: unconfirmed state. SiF* has no spin in r²SCAN+rVV10, which would make the slab a stronger magnet. Its energy includes rev-vdW-DF2's change with spin less the clean slab's, of -0.02 eV. SiF* had the program's warning on its electronic state: unconfirmed state. H* has no spin in r²SCAN+rVV10, which would make the slab a stronger magnet. Its energy includes rev-vdW-DF2's change with spin less the clean slab's, of -0.03 eV. H* had the program's warning on its electronic state: changed order, unconfirmed state.", "rev-vdW-DF2": -0.6, "r²SCAN+rVV10": -0.66, "optB88-vdW": -0.56}, {"member": "W(110)", "rev-vdW-DF2": -0.46, "r²SCAN+rVV10": -0.53, "optB88-vdW": -0.45, "RPBE": -0.46}, {"member": "ZrSi₂(021)", "rev-vdW-DF2": -0.63, "r²SCAN+rVV10": -0.66, "optB88-vdW": -0.52, "RPBE": -0.57}, {"member": "hexagonal MoSi₂(10-11)", "rev-vdW-DF2": -0.44, "r²SCAN+rVV10": -0.55, "optB88-vdW": -0.33, "RPBE": -0.42}, {"member": "tetragonal MoSi₂(110)", "rev-vdW-DF2": 0.12, "r²SCAN+rVV10": 0.2, "optB88-vdW": 0.11, "RPBE": 0.13}, {"member": "tetragonal MoSi₂(112)", "note": "SiF* moves distant atoms of the slab by up to 0.43 Å, so its energy may include a change of the face itself.", "rev-vdW-DF2": -0.11, "r²SCAN+rVV10": -0.15, "optB88-vdW": -0.03, "RPBE": -0.17}, {"member": "tetragonal WSi₂(112)", "note": "SiHF* moves distant atoms of the slab by up to 0.45 Å, so its energy may include a change of the face itself. SiF* moves distant atoms of the slab by up to 0.41 Å, so its energy may include a change of the face itself.", "rev-vdW-DF2": -0.12, "r²SCAN+rVV10": -0.2, "optB88-vdW": -0.03, "RPBE": -0.16}, {"member": "δ-Ni₂Si(100)", "rev-vdW-DF2": 0.16, "r²SCAN+rVV10": 0.37, "optB88-vdW": 0.14, "RPBE": -0.06}]}, {"quantity": "the barrier, as the rise from the reactants to the highest of them, the top and the products, in eV", "methods_and_checks": ["Plane-wave PAW DFT. rev-vdW-DF2 made the structures and vibrations, from starts that learned potentials proposed, and r²SCAN+rVV10, optB88-vdW and RPBE are single points on those structures. optB88-vdW is close kin to rev-vdW-DF2, so their agreement shows little, and RPBE has no dispersion, so it binds large fragments too weakly. A star marks what is adsorbed. Each fragment is alone in its cell on a clean face, where a film that grows is crowded and rough. Energies are electronic, with no zero-point energy unless they say so. Against 15 barriers of small molecules on Ru, Rh, Ir and NiAl, derived from measurements (three are those of functionals that match molecular beams, one of them RPBE), the mean absolute error was 0.41 eV (46% of the mean size) in rev-vdW-DF2, 0.50 (55%) in r²SCAN+rVV10, 0.35 (39%) in optB88-vdW and 0.16 (18%) in RPBE. On average rev-vdW-DF2 put the 7 from the gas 0.56 eV (77%) too low, the 5 splittings on the surface 0.29 eV (31%) too low and the 3 recombinations 0.28 eV (22%) too high. In rev-vdW-DF2, 29 differences between them of over 0.2 eV (0.87 on average) were 58% off, and 86% had the right sign. So rev-vdW-DF2 missed our pass mark (0.2 eV and 25%, with differences under 50% off and 85% right in sign). RPBE met it. Trends between faces are barely tested. No measured case had a halogen, a precursor or a large ligand, or was on Mo or a silicide."]}]}